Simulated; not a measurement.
{"formula": "RbRuH2Cl8", "space_group": "P-1", "property": "refractive index and optical absorption", "method": {"name": "r²SCAN+rVV10 by independent particles, moved to HSE06's gap, without excitons, local fields, phonons or spin–orbit coupling", "program": "dft", "known_error": "We have no test on magnets, and in our tests on 54 other crystals with direct gaps over 1.2 eV, it missed the refractive index measured below the gap by 3% on average."}, "notes": ["In a magnet one shift for all transitions is crude, and those within an ion's own shell, which colour many such crystals, are missing.", "The onsets share the error of HSE06's gap. In our one test on a magnet of a 4d or 5d metal HSE06's gap was about 2 eV wider than the measured one, and in 44 magnetic insulators of 3d metals it missed by 0.7 eV on average.", "The remaining notes are on the crystal's structure and ground state.", "Without a U, the gap in r²SCAN+rVV10 of a compound with moments on an open d shell can be several times too narrow.", "r²SCAN+rVV10 can choose the wrong magnetic order, or give one to a crystal that really has none."], "caution": "The crystal's structure or ground state is in some doubt; see the notes after the results.", "structure": {"cell": {"a": 6.051, "b": 6.239, "c": 7.615, "alpha": 84.12, "beta": 77.51, "gamma": 80.33}, "sites": [["Rb", "1a", 0, 0, 0], ["Ru", "1f", 0.5, 0, 0.5], ["H", "2i", 0.3695, 0.4146, 0.2008], ["Cl", "2i", 0.1416, 0.1977, 0.5518], ["Cl", "2i", 0.208, 0.457, 0.1065], ["Cl", "2i", 0.3546, 0.6969, 0.6561], ["Cl", "2i", 0.4442, 0.8935, 0.2332]], "relaxed_in": "r²SCAN+rVV10", "starting_structure": "a calculated one from the Alexandria database"}, "values": {"refractive_index_at_long_wavelengths": 2.16, "electronic_permittivity": 4.66, "refractive_index_at_589_nm": 3.06, "refractive_index_at_589_nm_by_polarisation": {"at 47° from b": 2.62, "at 38° from c": 2.77, "at 23° from a": 3.75}, "birefringence_at_long_wavelengths": 0.157, "birefringence_at_589_nm": 1.129, "abbe_number": null, "onset_of_direct_absorption_at_1_per_μm_eV": 1.97, "onset_above_band_gap_eV": 0.03, "onset_of_direct_absorption_at_10_per_μm_eV": 2.09, "direct_absorption_at_589_nm_per_μm": 12, "efficiency_of_an_ideal_solar_cell_0.5_μm_thick_by_direct_absorption_percent": 23.0}, "ground_state": {"method": "r²SCAN+rVV10", "program": "dft", "energy_above_hull_meV_per_atom": 11, "magnetic_order": "antiferromagnetic"}, "notes_on_the_results": {"notes": ["Every transition is moved up by 0.84 eV, which makes the least direct gap 1.97 eV, as in HSE06. The band gap in HSE06 is 1.94 eV, and without phonons nothing is absorbed between the two.", "The transition across r²SCAN+rVV10's least direct gap is forbidden or nearly so: its Kane energy 2|p|²/m is under 0.01 eV. The first transition at that point whose mean Kane energy is 1 eV or more lies 2.79 eV higher.", "The polarisations' onsets lie close together: their spread, from where one reaches 1 per μm to where all do, is 0.07 eV.", "Up to 9 eV, the mean ε₂, smoothed by 0.1 eV, has 6 peaks, of which the lowest in energy and the most prominent are 5.4 at 2.3 eV, 5.5 at 2.8 eV, 3.8 at 4.7 eV and 3.7 at 6.8 eV.", "Light of 589 nm lies above the direct gap, so the index there is the real part of a complex one, which we haven't tested and which can change fast with the wavelength. The mean index doesn't rise from 656 nm to 486, where it is 2.66 and 2.15, so it has no Abbe number.", "The mean indices, the absorption, its onsets and the efficiency are from n and k averaged over the three principal polarisations, whose permittivities are the eigenvalues of the complex tensor. The electronic permittivity is the mean of those eigenvalues in the static limit, and so needn't be the mean index squared. At 589 nm the three polarisations have indices of 2.67, 2.75 and 3.74, and coefficients 4πk/λ of 2.9, 4.5 and 30 per μm. The principal polarisations aren't all linear here, so their indices differ from those of linear ones, which give the birefringence. Where the polarisations differ much, a real film or powder can be far from their mean, depending on its grains' size and orientation.", "Sunlight (AM1.5G) offers 16.0 mA/cm² above the band gap of 1.94 eV, of which a film 500 nm thick on a mirror, with no reflection at its front, absorbs 15.2. With only the radiative loss of a perfect absorber with that gap, a film's efficiency would be 23.0%.", "The remaining notes are on the crystal's structure and ground state.", "The ground state leaves out spin–orbit coupling, which is strong on Ru, and can change or remove the moments, and with them the order and any gap."]}, "run_times": {"this_property": ["HSE06 single point with band energies (24 atoms, 18 k-points, bands at 8 k-points, spin-polarised): 41 s on 32 vCPUs (Intel Xeon).", "r²SCAN+rVV10 single point with independent-particle optics (24 atoms, 72 k-points, 36-point k-mesh for the optics, 196 bands, k·p interpolation between the k-points, spin-polarised): 40 s on 16 vCPUs (AMD EPYC).", "r²SCAN+rVV10 single point with independent-particle optics (24 atoms, 72 k-points, 1 k-point for the optics, 45 empty bands, spin-polarised): 78 s on 16 vCPUs (Intel Xeon).", "Together these used 53 vCPU-minutes."]}}